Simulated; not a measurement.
{"formula": "Pd7Cu4Sn", "space_group": "P-3m1", "property": "Mössbauer parameters", "of": {"nucleus": "119Sn"}, "method": {"name": "r²SCAN", "program": "dft", "known_error": "In our tests its isomer shifts missed 27 measured ones by 0.12 mm/s on average, and its splittings were typically a quarter off, and too large for tin(II)."}, "notes": ["The parameters are for atoms at rest. Velocities are for the γ ray of 23.87 keV. The splitting has the sign of eQVzz, for the excited level's tabulated quadrupole moment Q of −132 mb (Stone, IAEA, INDC(NDS)-0833, 2021).", "The isomer shift is against CaSnO₃ or SnO₂, from the density at the nucleus by a straight line that is fitted to the measured shifts of 27 sites. How well it ranks similar crystals hasn't been tested.", "Spin–orbit coupling is left out, which can move the gradients at and beside Sn. In our tests it moved some heavy elements' by next to nothing, and Bi's in Bi₂Se₃ by over half."], "values": {"sites": {"Sn": {"isomer_shift_mm_per_s": 1.46, "quadrupole_splitting_mm_per_s": 0.34, "Vzz_1e21_V_per_m2": -4.14, "asymmetry": 0, "Vzz_axis": "along c (towards a neighbouring Pd)"}}}, "structure": {"cell": {"a": 4.315, "c": 10.639}, "sites": [["Pd", "1a", 0, 0, 0], ["Pd", "2c", 0, 0, 0.2547], ["Pd", "2d", "1/3", "2/3", 0.1486], ["Pd", "2d", "1/3", "2/3", 0.4117], ["Cu", "2d", "1/3", "2/3", 0.6799], ["Cu", "2d", "1/3", "2/3", 0.9101], ["Sn", "1b", 0, 0, 0.5]], "relaxed_in": "r²SCAN", "starting_structure": "a calculated one from the Alexandria database"}, "ground_state": {"method": "r²SCAN", "program": "dft", "energy_above_hull_meV_per_atom": 66, "magnetic_order": "none"}, "notes_on_the_results": {"notes": ["By Löwdin's projections, Sn's valence shell holds 1.34 s and 2.75 p electrons, of which the p orbital along the axis of Vzz holds 0.93 electrons, and the two across it 0.91 each on average. These counts move charge from anions to cations, so they compare only between sites with like neighbours, and to about 0.03 electron. In our tests an imbalance of under 0.2 electron followed the gradient poorly. In a few test crystals an s electron was worth about +3.6 mm/s of shift, and a p electron −0.4."]}, "run_times": {"this_property": ["r²SCAN single point with electric field gradients (12 atoms, 1,125 k-points): 11 s on 16 vCPUs (AMD EPYC).", "r²SCAN single point with electric field gradients (12 atoms, 576 k-points): 45 s on 4 vCPUs (Intel Xeon).", "r²SCAN single point (12 atoms, 576 k-points): 65 s on 4 vCPUs (Intel Xeon).", "Together these used 10 vCPU-minutes."]}}